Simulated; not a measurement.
{"formula": "Ca3Ge3Mo2O12", "space_group": "Ia-3d", "property": "lattice thermal conductivity", "of": {"temperature_K": 300}, "method": {"name": "the phonons' Boltzmann equation with three-phonon, four-phonon and isotope scattering but none by spins, and wave-like tunnelling between branches, on forces from r²SCAN+U", "program": "The DFT code, phono3py 4.13 and FourPhonon 1.3, with our own scripts for the force constants and the isotopes' scattering", "known_error": "In our test of r²SCAN near 300 K on 44 crystals that are bonded in three dimensions, it lay typically 13% above single crystals' measured values and 50% above polycrystals', and one in ten was off by a factor of 2. None of those was a metal or a magnet, or held hydrogen. Our tests used an earlier version of our scripts."}, "notes": ["The crystal is taken as perfectly ordered, and any mixing of its elements on one kind of site, as in a solid solution, would usually lower the conductivity, and greatly if their masses differ widely.", "The conductivity is a mean over directions, for the perfect lattice as it is at 0 K, whether or not that survives to this temperature.", "The force constants were fitted to the forces in 18 randomly displaced supercells, with Born charges found by perturbation theory with PBEsol+U, on the crystal as relaxed in that, with a U of 4.38 eV on Mo.", "The forces are those of the antiferromagnetic state that was calculated, at 0 K. Heat that the spins carry is left out, and so is their scattering of phonons. That scattering would lower the lattice's part, above all where the spins are disordered. In our test at 300 K, MnF₂, MnO and MnTe, and NiO and Fe₂O₃ with a U, came out at 0.7 to 1.4 times their measured conductivities, but Cr₂O₃ at 3.4 times.", "The strongest bonds set the cubic forces' share, which says little of a loosely held atom.", "The carriers' medians are weighted by the heat that each mode carries, and that of the free path needn't be the product of the other two. These medians follow whichever modes still carry the heat, so more scattering can raise them.", "Branches are counted from the lowest at each wavevector.", "The phonons' mesh has 125 wavevectors, and a listed mode's share of the heat is that of all its equivalent wavevectors together. The modes nearest Γ also stand for the longer waves that the mesh misses, so their shares, and those of the lowest frequencies, depend on the mesh.", "Tunnelling between branches is in the conductivity, and is left out of the shares of the heat and of the medians.", "The heat capacity and the diffusivity too are the vibrations' alone.", "Wavevectors q are in the reciprocal axes of the conventional cell.", "The remaining notes are on the crystal's structure and ground state.", "The gap in r²SCAN+U may be too narrow, but a U on Mo or W can also open a gap in a crystal that is really a metal.", "r²SCAN+U can choose the wrong magnetic order, or give one to a crystal that really has none."], "structure": {"cell": {"a": 12.547}, "sites": [["Ca", "24c", 0.125, 0, 0.25], ["Ge", "24d", 0.375, 0, 0.25], ["Mo", "16a", 0, 0, 0], ["O", "96h", 0.0351, 0.0546, 0.6567]], "relaxed_in": "r²SCAN+U (U = 2.7 eV on Mo)", "starting_structure": "a calculated one from the Alexandria database"}, "values": {"conductivity_W_per_m_K": 5.7, "isotopically_pure_conductivity_W_per_m_K": 5.7, "conductivity_in_100_nm_grains_W_per_m_K": 4.0, "frequency_below_which_heat_is_carried_in_100_nm_grains_cm-1": {"50%": 83, "90%": 200}, "percent_of_heat_by_the_lowest_three_branches_in_100_nm_grains": 50, "lattice_thermal_diffusivity_mm2_per_s": 2.2, "isochoric_heat_capacity_MJ_per_m3_K": 2.53, "heat_carriers": {"median_free_path_nm": 43, "median_speed_km_per_s": 3.4, "median_lifetime_ps": 11, "percent_of_heat_capacity_that_carries_half_the_heat": 0.61}, "frequency_below_which_heat_is_carried_cm-1": {"50%": 58, "90%": 155}, "percent_of_heat_by_frequency_cm-1": {"0 to 25": 8, "25 to 50": 36, "50 to 75": 13, "75 to 100": 18, "100 to 125": 10, "125 to 150": 5, "150 to 175": 2, "175 to 200": 2, "200 to 225": 1, "225 to 250": 1, "over 250": 5}, "percent_of_heat_by_branch": {"1": 20, "2": 21, "3": 23, "4": 3, "5": 4, "6": 2, "7 to 240": 26}, "modes_that_carry_the_most_heat": [{"branch": 3, "at": "q = (1/5, 1/5, 0)", "equivalent_wavevectors": 12, "frequency_cm-1": 49, "speed_km_per_s": 6.4, "lifetime_ps": 19, "percent_of_heat": 12.1}, {"branch": 2, "at": "q = (1/5, 1/5, 0)", "equivalent_wavevectors": 12, "frequency_cm-1": 29, "speed_km_per_s": 3.9, "lifetime_ps": 41, "percent_of_heat": 9.3}, {"branch": 1, "at": "q = (1/5, 1/5, 0)", "equivalent_wavevectors": 12, "frequency_cm-1": 25, "speed_km_per_s": 3.3, "lifetime_ps": 45, "percent_of_heat": 7.6}, {"branch": 3, "at": "q = (2/5, 1/5, 1/5)", "equivalent_wavevectors": 24, "frequency_cm-1": 83, "speed_km_per_s": 5.6, "lifetime_ps": 7.9, "percent_of_heat": 5.5}, {"branch": 1, "at": "q = (2/5, 1/5, 1/5)", "equivalent_wavevectors": 24, "frequency_cm-1": 45, "speed_km_per_s": 3.5, "lifetime_ps": 18, "percent_of_heat": 4.8}, {"branch": 2, "at": "q = (2/5, 1/5, 1/5)", "equivalent_wavevectors": 24, "frequency_cm-1": 48, "speed_km_per_s": 3.6, "lifetime_ps": 16, "percent_of_heat": 4.7}, {"branch": 1, "at": "q = (3/5, 1/5, 0)", "equivalent_wavevectors": 24, "frequency_cm-1": 55, "speed_km_per_s": 3.2, "lifetime_ps": 13, "percent_of_heat": 2.7}, {"branch": 2, "at": "q = (3/5, 1/5, 0)", "equivalent_wavevectors": 24, "frequency_cm-1": 58, "speed_km_per_s": 3.4, "lifetime_ps": 11, "percent_of_heat": 2.6}], "heat_capacity_weighted_anharmonic_linewidth_percent_of_frequency": 1.3, "cubic_forces_at_classical_thermal_displacements_percent_of_harmonic": 15, "four_phonon_percent_of_heat_carrying_phonons_scattering": 4, "tunnelling_percent_of_conductivity": 17}, "ground_state": {"method": "r²SCAN+U", "program": "dft", "energy_above_hull_meV_per_atom": 0, "magnetic_order": "antiferromagnetic"}, "notes_on_the_results": {"notes": ["The isotopes' scattering is by Tamura's formula, with each atom's density of modes from our own sum over 4,166 wavevectors, in place of phono3py's widths.", "The conductivity may not be converged, since the mesh of phonons has only 125 wavevectors.", "The conductivity would be 3% higher without four-phonon scattering, and 1% higher in the relaxation-time approximation.", "Our own correction for the longest sound waves, which phono3py's mesh samples poorly, gives 14% of the conductivity.", "The grains' walls are taken to scatter every phonon. The conductivity in grains includes 0.95 W/(m K) of tunnelling, which was calculated again with the walls' scattering added to the modes' widths.", "Tunnelling isn't calculated again for the mean values without four-phonon scattering and with one isotope of each element, but is held at 0.96 W/(m K).", "By the fitted force constants, the lowest optical mode at Γ is 103 cm⁻¹, with 41% of its kinetic energy on Ge, 34% on Mo and 23% on O; and the lowest mode of the waves that double the cell, at N, is 61 cm⁻¹, moving the atoms mostly across the wavevector, with 32% of its kinetic energy on Ge, 27% on Mo, 26% on O and 16% on Ca. A mode can be low because its atoms are heavy, so these shares needn't show which atom is held most loosely.", "A separate calculation of its harmonic spectrum, by frozen waves, found no imaginary mode at its own wavevectors."]}, "run_times": {"this_property": ["Drawing of randomly displaced supercells: 6 s on 4 vCPUs (Intel Xeon).", "r²SCAN+U single point, 22 runs (spin-polarised): from 87 s (320 atoms, 1 k-point) to 6.2 min (400 atoms, 2 k-points) on 16 vCPUs, summing to 66 min.", "PBEsol+U single point, 2 runs (80 atoms, spin-polarised): 21 s (3×3×3 k-mesh) and 34 s (4×4×4 k-mesh) on 16 vCPUs.", "PBEsol+U relaxation (80 atoms, 3×3×3 k-mesh, spin-polarised, 6 steps): 41 s on 16 vCPUs (AMD EPYC).", "PBEsol+U single point with band energies, 2 runs (80 atoms, 4×4×4 k-mesh, spin-polarised): 42 s (bands at 8 k-points) and 51 s (bands at 4 k-points) on 16 vCPUs (AMD EPYC).", "PBEsol+U DFPT permittivity and Born charges with their ground state (80 atoms, 3×3×3 k-mesh, further k-points of its own for the field's response, spin-polarised): 3.4 min on 16 vCPUs (AMD EPYC).", "phono3py and FourPhonon, phonon Boltzmann transport with three-phonon scattering and randomly sampled four-phonon processes, after a fit of force constants to given forces (80 atoms, 125 three-phonon q-points): 9.7 min on 60 vCPUs (AMD EPYC).", "Together these used 29 vCPU-hours."]}}